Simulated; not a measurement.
{"formula": "RbLiCoBr4", "space_group": "P2_1/m", "property": "magnetic ground state among collinear orders", "method": {"name": "r²SCAN+U+rVV10 (U = 2.3 eV on Co)", "program": "dft", "known_error": "On oxides and halides with a U in our tests, it told rightly whether a magnet has a net moment or is an antiferromagnet in 158 of 184, missed measured ordered moments by 0.3 μB on average, and gave an order to 10 of 11 that really have none. Its competing phases and elements may have used any of our builds. Put on one zero, their energies agreed within 0.13 meV per atom in nine of ten, but about one magnetic run in fifty ended in another state."}, "notes": ["The moments are spins alone, and a site's is that within a sphere whose radius is about 0.4 of its atom's shortest bond.", "A label such as Br1 counts that element's sites, in the structure's order.", "In our tests on five chlorides and bromides, the gap in r²SCAN with a U was up to 1.5 eV too narrow."], "caution": "Some of these results are doubtful; see the notes after them.", "values": {"magnetic_order": "antiferromagnetic", "kind_of_order_is_decided_in_this_method": true, "net_moment_μB_per_formula_unit": 0.0, "site_moments_μB": {"Co": [2.59, -2.59], "Br1": [0.04, -0.04], "Br2": [0.04, -0.04], "Br3": [0.04, -0.04]}, "list_of_orders": [{"order": "the ground state's order (spins opposed in all of the Co–Co pairs at 5.75 Å, all at 5.83 Å, none at 6.39 Å and all at 6.84 Å)", "energy_meV_per_magnetic_atom": -1.3}, {"order": "spins opposed in half of the Co–Co pairs at 5.75 Å, half at 5.83 Å, all at 6.39 Å and half at 6.84 Å", "energy_meV_per_magnetic_atom": -1.2}, {"order": "spins opposed in half of the Co–Co pairs at 5.75 Å, half at 5.83 Å, none at 6.39 Å and half at 6.84 Å", "energy_meV_per_magnetic_atom": -1.2}, {"order": "spins opposed in none of the Co–Co pairs at 5.75 Å, all at 5.83 Å, all at 6.39 Å and all at 6.84 Å", "energy_meV_per_magnetic_atom": -1.0}, {"order": "parallel spins", "energy_meV_per_magnetic_atom": 0}]}, "structure": {"cell": {"a": 6.394, "b": 7.477, "c": 9.069, "beta": 105.78}, "sites": [["Rb", "2e", 0.2358, 0.25, 0.078], ["Li", "2e", 0.2996, 0.25, 0.6498], ["Co", "2e", 0.8122, 0.25, 0.6753], ["Br", "2e", 0.5082, 0.25, 0.4522], ["Br", "2e", 0.643, 0.25, 0.8879], ["Br", "4f", 0.0647, 0.0027, 0.7204]], "relaxed_in": "r²SCAN+U+rVV10 (U = 2.3 eV on Co)", "starting_structure": "a calculated one from the Alexandria database"}, "ground_state": {"method": "r²SCAN+U+rVV10", "program": "dft", "energy_above_hull_meV_per_atom": 40}, "notes_on_the_results": {"notes": ["By their coarse meshes of k-points, the list's energies can be several meV off.", "Spins are opposed in all of the Co–Co pairs at 5.75 Å and in all at 5.83 Å. The spins form alternating (010) layers, 3.7 Å apart.", "This is the lowest state found from 16 collinear starts. The list's distances and energies, per Co, are from rougher runs with fewer k-points, on the structure relaxed from parallel spins. With the full k-points, and relaxed only where that promised a gain, this state lies 1.3 meV per Co below parallel spins. Relaxing this order promised next to no gain, so its structure is the one to which the parallel start relaxed. The list leaves out further states, from −1.0 up.", "The electrons with a U may settle in several states, and this is the lowest that a search found in this cell."]}}